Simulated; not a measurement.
{"formula": "EuPdPb2", "space_group": "Cmcm", "property": "Bader charges", "method": {"name": "r²SCAN, with Bader's analysis of the density", "program": "our DFT code", "known_error": "In our tests on over 100 crystals, our DFT code's and VASP's mean charges of an element differed by 0.01 e in the median, and by about 0.3 e at most, in perchlorates, where our DFT code's match a calculation with all the electrons."}, "notes": ["A Bader charge is not an oxidation state: in a salt it's usually smaller, and in an alloy it also counts how the atoms share the space.", "Our own script averages the atoms' charges, and gives any maximum of the density on a bond between two like atoms of a non-metal or metalloid to those atoms.", "Electrons between the atoms, as in an electride, count as an atom's unless the density has a maximum there.", "The values leave out spin–orbit coupling.", "The remaining notes are on the crystal's structure and ground state.", "r²SCAN puts Eu's filled 4f levels too high, which narrows the gap of a compound of divalent Eu or closes it, and its volume can be 5% too small.", "r²SCAN can choose the wrong magnetic order in a metal."], "caution": "The crystal's structure or ground state is in some doubt; see the notes after the results.", "values": {"mean_charges_e": {"Eu": 1.28, "Pd": -0.76, "Pb": -0.26}, "mean_basin_volumes_Å3": {"Eu": 22.1, "Pd": 23.0, "Pb": 29.4}}, "structure": {"cell": {"a": 4.608, "b": 11.674, "c": 7.723}, "sites": [["Eu", "4c", 0, 0.0726, 0.25], ["Pd", "4c", 0, 0.8013, 0.25], ["Pb", "8f", 0, 0.3575, 0.0443]], "relaxed_in": "r²SCAN", "starting_structure": "a calculated one from the Open Quantum Materials Database"}, "ground_state": {"method": "r²SCAN", "program": "our DFT code", "energy_above_hull_meV_per_atom": 0, "magnetic_order": "antiferromagnetic", "kind_of_order_is_decided_in_this_method": false}, "notes_on_the_results": {"notes": ["The remaining notes are on the crystal's structure and ground state.", "The magnetic order is undecided, since the lowest states are too close to rank with confidence.", "In its magnetic order, a distortion strains the crystal by up to 0.3%, which is averaged out in the structure that is given.", "Spin–orbit coupling takes the ground state's density of states at the Fermi level from 0.45 to 0.58 per eV per atom."]}, "run_times": {"this_property": ["Our DFT code, r²SCAN single point with Bader charges (16 atoms, 288 k-points, spin-polarised): 71 s on 16 vCPUs (AMD EPYC)."]}}